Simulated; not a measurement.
{"formula": "BaNi5Sb3", "space_group": "Cmcm", "property": "plasma frequency and Fermi velocity", "method": {"name": "r²SCAN", "program": "The DFT code and BoltzTraP2 26.3.1", "known_error": "In our tests on 28 metals, its plasma frequencies missed the measured ones by 13% in the median and were mostly too high, most of all in the magnets Fe and FeSn, at 1.7 and 2.6 times the measured."}, "notes": ["BoltzTraP2 interpolated the bands from 339 irreducible k-points. The sums over the Fermi surface are at 300 K, without spin–orbit coupling. The plasma frequency is Drude's, unscreened. All electrons are taken to have one mean free path λ, which isn't calculated. Correlations that make electrons heavier are left out."], "values": {"plasma_frequency_eV": 2.73, "rms_fermi_velocity_1e5_m_per_s": 3.12, "resistivity_times_mean_free_path_1e-16_ohm_m2": 21.6, "lowest_plasma_frequency_eV": 2.03, "highest_plasma_frequency_eV": 3.16, "resistivity_times_mean_free_path_along_best_axis_1e-16_ohm_m2": 16.2, "resistivity_times_mean_free_path_along_worst_axis_1e-16_ohm_m2": 38.3}, "structure": {"cell": {"a": 4.066, "b": 12.865, "c": 12.598}, "sites": [["Ba", "4c", 0, 0.1806, 0.25], ["Ni", "4a", 0, 0, 0], ["Ni", "8f", 0, 0.1808, 0.5712], ["Ni", "8f", 0, 0.4609, 0.1443], ["Sb", "4c", 0, 0.9053, 0.25], ["Sb", "8f", 0, 0.3726, 0.5352]], "relaxed_in": "r²SCAN", "starting_structure": "a calculated one from the Alexandria database"}, "ground_state": {"method": "r²SCAN", "program": "dft", "energy_above_hull_meV_per_atom": 12, "magnetic_order": "none"}, "notes_on_the_results": {"notes": ["The plasma frequency is 3.16 eV along a, 2.88 along c and 2.03 along b, with a root mean square of 2.73. On their own k-mesh, these sums have 0.54 states per eV and atom at the Fermi level.", "The resistivity times λ is 16.2 × 10⁻¹⁶ Ω m² along a, 19.7 along c and 38.3 along b, with a harmonic mean of 21.6."]}, "run_times": {"this_property": ["r²SCAN single point with band energies, 5 runs (18 atoms, 180 k-points): from 21 s (bands at 54 k-points) to 2.4 min (bands at 320 k-points) on 16 vCPUs, summing to 5.9 min.", "BoltzTraP2, band interpolation and Boltzmann transport, 3 runs (18 atoms, 10 bands): from 4 s (54 irreducible k-points) to 7 s (339 irreducible k-points) on 4 vCPUs (AMD EPYC), summing to 15 s.", "Together these used 96 vCPU-minutes."]}}